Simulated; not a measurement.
{"formula": "K2NaGaF6", "space_group": "Fm-3m", "property": "orbital make-up of the electronic states", "method": {"name": "r²SCAN, with Löwdin's projections of the states", "program": "our DFT code", "known_error": "In our tests on 61 crystals, our DFT code and VASP agreed within 0.05 eV on a centre and 1 point on a share nine times in ten, but another choice of orbitals often changes a share by 10 to 60% of itself, and typically moves a centre by 0.1 eV, or by 0.3 for an early metal's d and 0.7 for a metal's p."}, "notes": ["Our DFT code projects the states on free atoms' orbitals, made orthogonal by Löwdin's method, and our own script averages over energy, so counts and shares are approximate.", "A shell's centre is the mean energy of the middle 80% of its filled states, over all its element's atoms, and its marks are the means around their 10% and 90% points. Its count includes its share of the bonds, so a formally empty shell has one too.", "What a shell has below the lowest energy that is counted, as in the 2s bands of N, O and F, is left out, so its count can be short.", "Energies are from the valence-band top, and states are counted down to −12 eV, or −17 for K 3p and Ga 4s. A shell may have gaps between its marks, so its centre is a mean and needn't be a level. Weight in a distant band can pull a mark far out, and the centre too.", "The shares of the highest filled and the lowest empty state are means over any states that are degenerate with them. Those within 0.3 eV can differ, since a flatter band nearby can outweigh that state.", "The remaining notes are on the crystal's structure and ground state.", "The gap of a halide in r²SCAN is typically 25 to 35% too narrow, by our tests."], "caution": "Some of these results are doubtful; see the notes after them.", "structure": {"cell": {"a": 8.213}, "sites": [["K", "8c", 0.25, 0.25, 0.25], ["Na", "4a", 0, 0, 0], ["Ga", "4b", 0.5, 0.5, 0.5], ["F", "24e", 0.2696, 0, 0]], "relaxed_in": "r²SCAN", "starting_structure": "a calculated one from the Materials Project"}, "values": {"filled_shells": {"K 3p": {"electrons_per_atom": 6.0, "centre_eV": -9.39, "lower_mark_eV": -9.5, "upper_mark_eV": -9.3}, "Ga 4s": {"electrons_per_atom": 0.4, "centre_eV": -4.42, "lower_mark_eV": -4.6, "upper_mark_eV": -4.3}, "Ga 4p": {"electrons_per_atom": 0.6, "centre_eV": -2.53, "lower_mark_eV": -4.2, "upper_mark_eV": -1.9}, "F 2p": {"electrons_per_atom": 5.7, "centre_eV": -1.05, "lower_mark_eV": -2.9, "upper_mark_eV": -0.2}}, "shares_within_0.3_eV_of_the_valence_band_top_percent": {"F 2p": 99, "the rest": 1}, "shares_within_0.3_eV_of_the_conduction_band_bottom_percent": {"Ga 4s": 16, "F 2p": 6, "the rest": 78}, "shares_of_the_highest_filled_state_percent": {"F 2p": 100}, "shares_of_the_lowest_empty_state_percent": {"Ga 4s": 15, "F 2p": 4, "the rest": 81}}, "ground_state": {"method": "r²SCAN", "program": "our DFT code", "energy_above_hull_meV_per_atom": 0, "magnetic_order": "none"}, "notes_on_the_results": {"notes": ["The highest energy at which K 3p holds most of the states is −9.27 eV, and the next band begins 4.50 eV above that.", "The rest of the states lies in shells that aren't named, such as most elements' outer s, or in no orbital, as between the atoms. At the conduction-band bottom it is so large that the named shells are a poor description. Most metals' empty p shells aren't projected on, so their neighbours' counts and shares take in part of that weight."]}, "run_times": {"this_property": ["Our DFT code, r²SCAN single point with density of states (10 atoms, 6×6×6 k-mesh, 12×12×12 k-mesh for the density of states): 4 s on 16 vCPUs (AMD EPYC)."]}}